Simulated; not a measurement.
{"formula": "BaYSi4N7", "space_group": "P6_3mc", "property": "lattice thermal conductivity", "of": {"temperature_K": 600}, "method": {"name": "the phonons' Boltzmann equation with three-phonon, four-phonon and isotope scattering, and wave-like tunnelling between branches, on forces from r²SCAN", "program": "The DFT code, phono3py 4.13 and FourPhonon 1.3, with our own scripts for the force constants", "known_error": "In our test of r²SCAN near 300 K on 44 crystals that are bonded in three dimensions, it lay typically 13% above single crystals' measured values and 50% above polycrystals', and one in ten was off by a factor of 2."}, "notes": ["The crystal is taken as perfectly ordered, and any mixing of its elements on one kind of site, as in a solid solution, would usually lower the conductivity, and greatly if their masses differ widely.", "The conductivity is a mean over directions, for the perfect lattice as it is at 0 K, whether or not that survives to this temperature.", "The force constants were fitted to the forces in 54 randomly displaced supercells, with Born charges found by perturbation theory with r²SCAN.", "The strongest bonds set the cubic forces' share, which says little of a loosely held atom.", "The carriers' medians are weighted by the heat that each mode carries, and that of the free path needn't be the product of the other two. These medians follow whichever modes still carry the heat, so more scattering can raise them.", "Branches are counted from the lowest at each wavevector.", "The phonons' mesh has 245 wavevectors, and a listed mode's share of the heat is that of all its equivalent wavevectors together. The modes nearest Γ also stand for the longer waves that the mesh misses, so their shares, and those of the lowest frequencies, depend on the mesh.", "Tunnelling between branches is in the conductivity, and is left out of the shares of the heat and of the medians.", "An element's sites are numbered in the order in which the structure lists them.", "Wavevectors q are in the reciprocal axes of the conventional cell.", "The remaining notes are on the crystal's structure and ground state.", "The gap in r²SCAN is typically 20 to 30% too narrow, by our tests."], "structure": {"cell": {"a": 6.058, "c": 9.87}, "sites": [["Ba", "2b", "1/3", "2/3", 0], ["Y", "2b", "1/3", "2/3", 0.3733], ["Si", "2a", 0, 0, 0.4516], ["Si", "6c", 0.1742, 0.8258, 0.6832], ["N", "2a", 0, 0, 0.2605], ["N", "6c", 0.1524, 0.8476, 0.5113], ["N", "6c", 0.4874, 0.5126, 0.7355]], "relaxed_in": "r²SCAN", "starting_structure": "a calculated one from the Materials Project"}, "values": {"conductivity_W_per_m_K": 5.1, "conductivity_by_axis_W_per_m_K": {"a": 4.9, "b": 4.9, "c": 5.5}, "isotopically_pure_conductivity_W_per_m_K": 5.2, "conductivity_in_100_nm_grains_W_per_m_K": 3.5, "frequency_below_which_heat_is_carried_in_100_nm_grains_cm-1": {"50%": 87, "90%": 460}, "percent_of_heat_by_the_lowest_three_branches_in_100_nm_grains": 58, "lattice_thermal_diffusivity_mm2_per_s": 1.7, "isochoric_heat_capacity_MJ_per_m3_K": 2.97, "heat_carriers": {"median_free_path_nm": 48, "median_speed_km_per_s": 4.0, "median_lifetime_ps": 9.4, "percent_of_heat_capacity_that_carries_half_the_heat": 0.39}, "frequency_below_which_heat_is_carried_cm-1": {"50%": 73, "90%": 320}, "percent_of_heat_by_frequency_cm-1": {"0 to 50": 20, "50 to 100": 51, "100 to 150": 4, "150 to 200": 9, "200 to 250": 3, "250 to 300": 1, "300 to 350": 2, "350 to 400": 1, "400 to 450": 1, "450 to 500": 2, "over 500": 5}, "percent_of_heat_by_branch": {"1": 23, "2": 29, "3": 20, "4": 1, "5": 2, "6": 0, "7 to 78": 26}, "modes_that_carry_the_most_heat": [{"branch": 3, "at": "q = (1/7, 0, 0)", "equivalent_wavevectors": 6, "frequency_cm-1": 73, "speed_km_per_s": 7.1, "lifetime_ps": 11, "percent_of_heat": 7.6}, {"branch": 2, "at": "q = (1/7, 0, 0)", "equivalent_wavevectors": 6, "frequency_cm-1": 43, "speed_km_per_s": 4.6, "lifetime_ps": 26, "percent_of_heat": 7.4}, {"branch": 3, "at": "q = (1/7, 0, 1/5)", "equivalent_wavevectors": 12, "frequency_cm-1": 87, "speed_km_per_s": 6.0, "lifetime_ps": 8.4, "percent_of_heat": 6.6}, {"branch": 2, "at": "q = (1/7, 0, 1/5)", "equivalent_wavevectors": 12, "frequency_cm-1": 56, "speed_km_per_s": 4.4, "lifetime_ps": 15, "percent_of_heat": 6.5}, {"branch": 1, "at": "q = (1/7, 0, 1/5)", "equivalent_wavevectors": 12, "frequency_cm-1": 53, "speed_km_per_s": 4.2, "lifetime_ps": 15, "percent_of_heat": 5.9}, {"branch": 1, "at": "q = (1/7, 0, 0)", "equivalent_wavevectors": 6, "frequency_cm-1": 43, "speed_km_per_s": 4.4, "lifetime_ps": 20, "percent_of_heat": 5.3}, {"branch": 3, "at": "q = (0, 0, 1/5)", "equivalent_wavevectors": 2, "frequency_cm-1": 58, "speed_km_per_s": 8.1, "lifetime_ps": 20, "percent_of_heat": 4.5}, {"branch": 1, "at": "q = (0, 0, 1/5)", "equivalent_wavevectors": 2, "frequency_cm-1": 33, "speed_km_per_s": 4.8, "lifetime_ps": 49, "percent_of_heat": 3.7}], "heat_capacity_weighted_anharmonic_linewidth_percent_of_frequency": 1.6, "cubic_forces_at_classical_thermal_displacements_percent_of_harmonic": 17, "four_phonon_percent_of_heat_carrying_phonons_scattering": 6, "tunnelling_percent_of_conductivity": 9}, "ground_state": {"method": "r²SCAN", "program": "dft", "energy_above_hull_meV_per_atom": 0, "magnetic_order": "none"}, "notes_on_the_results": {"notes": ["The conductivity would be 6% higher without four-phonon scattering, and unchanged in the relaxation-time approximation.", "Our own correction for the longest sound waves, which phono3py's mesh samples poorly, gives 18% of the conductivity.", "The grains' walls are taken to scatter every phonon. The conductivity in grains includes 0.45 W/(m K) of tunnelling, which was calculated again with the walls' scattering added to the modes' widths.", "Tunnelling isn't calculated again for the mean values without four-phonon scattering and with one isotope of each element, but is held at 0.45 W/(m K).", "By the fitted force constants, the lowest optical mode at Γ is 102 cm⁻¹, moving the atoms mostly perpendicular to c, with 90% of its kinetic energy on Ba; and the lowest mode of the waves that double the cell, at A, is 75 cm⁻¹, moving the atoms mostly perpendicular to c, with 53% of its kinetic energy on Ba, 18% on Y, 16% on Si (12% on Si2) and 13% on N. A mode can be low because its atoms are heavy, so these shares needn't show which atom is held most loosely.", "A separate calculation of its harmonic spectrum, by frozen waves, found no imaginary mode at its own wavevectors."]}, "run_times": {"this_property": ["Drawing of randomly displaced supercells: 3 s on 4 vCPUs (AMD EPYC).", "r²SCAN single point, 58 runs: from 6 s (78 atoms, 4 k-points) to 23 s (130 atoms, 6 k-points) on 16 vCPUs (AMD EPYC), summing to 12 min.", "r²SCAN DFPT permittivity and Born charges with their ground state (26 atoms, 48 k-points, further k-points of its own for the field's response): 14 s on 16 vCPUs (AMD EPYC).", "phono3py and FourPhonon, phonon Boltzmann transport with three-phonon scattering and randomly sampled four-phonon processes, after a fit of force constants to given forces (26 atoms, 245 three-phonon q-points): 5.3 min on 16 vCPUs (AMD EPYC).", "Together these used 4.8 vCPU-hours."]}}